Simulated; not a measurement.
{"formula": "LiEu4B3N6", "space_group": "Im-3m", "property": "relaxed structure and formation energy", "method": {"name": "r²SCAN", "program": "dft", "known_error": "On compounds other than oxides and halides in our tests, it missed measured formation enthalpies by 0.06 eV per atom and volumes by 1.6% on average. Its competing phases and elements may have used any of our builds. Put on one zero, their energies agreed within 0.13 meV per atom in nine of ten, but about one magnetic run in fifty ended in another state."}, "notes": ["A learned potential took the relaxation's first steps, and DFT finished it. No distortion of lower symmetry was looked for, except any that an order of spins or orbitals brings, so the crystal may be unstable against one.", "The hull is built from a list of measured and predicted phases of these elements, in the same method. Most of those were relaxed by a learned potential and then loosely by DFT, which in a few left the potential's cell as it was.", "The states at the Fermi level are averaged over about 0.1 eV.", "Our list of phases has no other structure of this formula, so none was compared.", "r²SCAN can make the volume of a compound of divalent Eu 5% too small.", "r²SCAN can choose the wrong magnetic order in a metal."], "caution": "Some of these results are doubtful; see the notes after them.", "values": {"formation_energy_eV_per_atom": -1.276, "energy_above_hull_meV_per_atom": 0, "cohesive_energy_eV_per_atom": 5.39, "band_gap_eV": 0.0, "states_at_fermi_level_per_eV_per_atom": 0.1, "unenhanced_sommerfeld_coefficient_mJ_per_K2_per_mol_of_atoms": 0.24, "density_g_per_cm3": 6.18, "volume_Å3_per_atom": 14.02, "magnetic_order": "ferromagnetic", "kind_of_order_is_decided_in_this_method": true, "net_moment_μB_per_formula_unit": 28.0, "dimensions_of_bonding": 3, "is_polar": false, "nearest_neighbours_Å": {"B–N": 1.35, "Li–N": 2.32, "Eu–N": 2.63}, "neighbours": {"Li": "6 N at 2.32 Å [LiN₆ octahedron]", "Eu": "6 N at 2.63 Å, 2 Li at 3.17 Å, 6 B at 3.17 Å and 6 Eu at 3.66 Å", "B": "2 N at 1.35 Å (180° apart)", "N": "1 B at 1.35 Å, 1 Li at 2.32 Å and 4 Eu at 2.63 Å"}, "lowest_mixture_of_other_formulas": [{"formula": "Eu3B2N4", "space_group": "P2_12_12_1", "share_of_atoms": 0.857, "formation_energy_eV_per_atom": -1.291, "structure_is_by_analogy": true}, {"formula": "Li3BN2", "space_group": "P2_1/c", "share_of_atoms": 0.143, "formation_energy_eV_per_atom": -0.96, "structure_is_from": "the Materials Project"}], "energy_above_that_mixture_meV_per_atom": -32}, "measured": ["Measured at an unlisted temperature: a = 7.425 Å (Zeitschrift für Kristallographie 209, 618, 1994; COD 8103448). The relaxed volume is 4.1% smaller. In the measured cell, the relaxed fractional coordinates put every atom within 0.01 Å of its measured place.", "The measured magnetic order is ferromagnetic, by magnetic susceptibility (Somer et al., Zeitschrift für Anorganische und Allgemeine Chemie, 2004).", "A real order can be non-collinear, or repeat over a longer distance than any of the few arrangements that are calculated.", "Measured: density 5.93 g/cm³ (cubic, X-ray density).", "Measured: volume 14.62 Å³/atom (diffraction)."], "structure": {"cell": {"a": 7.323}, "sites": [["Li", "2a", 0, 0, 0], ["Eu", "8c", 0.25, 0.25, 0.25], ["B", "6b", 0, 0.5, 0.5], ["N", "12e", 0.3163, 0, 0]], "relaxed_in": "r²SCAN", "before_relaxation": {"source": "a measured one from the Crystallography Open Database", "space_group": "Im-3m", "cell": {"a": 7.425}, "sites": [["Li", "2a", 0, 0, 0], ["Eu", "8c", 0.25, 0.25, 0.25], ["B", "6b", 0, 0.5, 0.5], ["N", "12e", 0.316, 0, 0]]}}, "notes_on_the_results": {"notes": ["Through its 6 N, Li shares faces with 8 Eu. Through its 6 N, Eu shares faces with 2 Li, edges with 6 Eu, and corners with 6 Eu (Eu–N–Eu 159°). That count leaves out B.", "The formation energy is relative to bcc Li, distorted bcc Eu (antiferromagnetic in r²SCAN), α-rhombohedral B and N₂ molecules.", "The relaxed crystal is itself among the listed phases, one from the Materials Project, and the Materials Project or the COD lists a sample in its space group.", "It has no gap, as the valence and conduction bands overlap, by at least 0.22 eV. r²SCAN puts europium's filled 4f states too high, which often closes a gap, and then makes its magnetic order unreliable. In that functional the crystal's electrons nearly fill whole bands, so the real one may well be a semiconductor."]}, "run_times": {"relaxation_and_ground_state": ["r²SCAN single point, 4 runs (14 atoms, spin-polarised): from 10 s (6×6×6 k-mesh, light settings) to 18 s (8×8×8 k-mesh) on 4 vCPUs (AMD EPYC), summing to 52 s.", "r²SCAN single point, 7 runs (spin-polarised): from 7 s (28 atoms, 108 k-points, light settings) to 52 s (56 atoms, 128 k-points) on 16 vCPUs (AMD EPYC), summing to 2.7 min.", "r²SCAN relaxation, 3 runs (spin-polarised, 5 steps): from 8 s (14 atoms, 6×6×6 k-mesh) to 1.7 min (56 atoms, 128 k-points) on 16 vCPUs (AMD EPYC), summing to 2.4 min.", "r²SCAN single point with band energies, 3 runs (14 atoms, 8×8×8 k-mesh, spin-polarised): from 8 s (bands at 11 k-points) to 18 s (bands at 146 k-points) on 16 vCPUs (AMD EPYC), summing to 39 s.", "r²SCAN single point with band energies (14 atoms, 8×8×8 k-mesh, bands at 2 k-points, spin-polarised): 27 s on 4 vCPUs (AMD EPYC).", "Together these used 97 vCPU-minutes."]}}